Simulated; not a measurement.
{"formula": "ZrNbMo2", "space_group": "P4/mmm", "property": "Bader charges", "method": {"name": "r²SCAN, with Bader's analysis of the density", "program": "our DFT code", "known_error": "In our tests on over 100 crystals, our DFT code's and VASP's mean charges of an element differed by 0.01 e in the median, and by about 0.3 e at most, in perchlorates, where our DFT code's match a calculation with all the electrons."}, "notes": ["A Bader charge is not an oxidation state: in a salt it's usually smaller, and in an alloy it also counts how the atoms share the space.", "Our own script averages the atoms' charges, and gives any maximum of the density on a bond between two like atoms of a non-metal or metalloid to those atoms.", "Electrons between the atoms, as in an electride, count as an atom's unless the density has a maximum there."], "structure": {"cell": {"a": 3.256, "c": 6.636}, "sites": [["Zr", "1a", 0, 0, 0], ["Nb", "1b", 0, 0, 0.5], ["Mo", "2h", 0.5, 0.5, 0.2638]], "relaxed_in": "r²SCAN", "starting_structure": "a calculated one from the Alexandria database"}, "values": {"mean_charges_e": {"Zr": 1.08, "Nb": 0.54, "Mo": -0.81}, "mean_basin_volumes_Å3": {"Zr": 14.6, "Nb": 15.4, "Mo": 20.2}}, "ground_state": {"method": "r²SCAN", "program": "our DFT code", "energy_above_hull_meV_per_atom": 109, "magnetic_order": "none"}, "run_times": {"this_property": ["Our DFT code, r²SCAN single point with Bader charges (4 atoms, 2,800 k-points): 15 s on 4 vCPUs (AMD EPYC)."]}}